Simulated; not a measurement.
{"formula": "Fr2NaTlCl6", "space_group": "Fm-3m", "property": "spin–orbit splittings at the band edges", "method": {"name": "r²SCAN with spin–orbit coupling", "program": "dft", "known_error": "In our tests on 11 semiconductors with no atom heavier than tellurium, r²SCAN's split-off energies were typically 5% under the measured ones (in Carrier and Wei, arXiv:cond-mat/0403409), while its gaps are usually too narrow, and its spin splittings have had only one test against measurement (Sakano et al., arXiv:1205.3005)."}, "notes": ["The bands, and so the gap, were made self-consistent with spin–orbit coupling, with no atom moved.", "The crystal has an inversion, which with time reversal keeps every level twofold, so no band's spins are split.", "The remaining notes are on the crystal's structure and ground state.", "Nearly all the compounds of Fr from which the hull is built are copies of like elements' compounds, so a missing competing phase is likelier than usual.", "The gap of a halide in r²SCAN+rVV10 is typically 25 to 35% too narrow, by our tests."], "structure": {"cell": {"a": 10.638}, "sites": [["Fr", "8c", 0.25, 0.25, 0.25], ["Na", "4a", 0, 0, 0], ["Tl", "4b", 0.5, 0.5, 0.5], ["Cl", "24e", 0.2563, 0, 0]], "relaxed_in": "r²SCAN+rVV10", "starting_structure": "a guess, made by putting other elements into another crystal's structure, with its cell estimated from like compounds, by learned potentials and a fit to DFT's volumes"}, "values": {"r²SCAN_gap_without_the_coupling_eV": 2.34, "r²SCAN_gap_with_the_coupling_eV": 2.33, "valence_top_at": "Γ", "conduction_bottom_at": "Γ", "valence_spin_splitting_meV": 0, "valence_spin_splitting_coefficient_α_eV_Å": 0, "conduction_spin_splitting_meV": 0, "conduction_spin_splitting_coefficient_α_eV_Å": 0}, "ground_state": {"method": "r²SCAN+rVV10", "program": "dft", "energy_above_hull_meV_per_atom": 0, "magnetic_order": "none"}, "notes_on_the_results": {"notes": ["Without the coupling, the valence edge at Γ is a threefold level. With it, the second pair of levels there lies under 1 meV lower than the first, and the third 69 meV lower. The closest fit to one threefold level has a split-off energy of 69 meV. That doesn't count as a value, since without the coupling another level lies only 223 meV beyond it, and may be among those pairs.", "Without the coupling, the conduction edge isn't a threefold level that lies clear of the other bands, so it gets no split-off energy."]}, "run_times": {"this_property": ["r²SCAN single point, 2 runs (10 atoms): 9 s (3×3×3 k-mesh) and 13 s (5×5×5 k-mesh) on 4 vCPUs (Intel Xeon).", "r²SCAN single point with band energies, 2 runs (10 atoms, 3×3×3 k-mesh): 9 s (bands at 2 k-points) and 10 s (bands at 20 k-points) on 4 vCPUs (Intel Xeon).", "r²SCAN+SOC single point with band energies (10 atoms, 3×3×3 k-mesh, with a search for the band edges over many further k-points): 56 s on 16 vCPUs (Intel Xeon).", "Together these used 18 vCPU-minutes."]}}